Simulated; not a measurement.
{"fragment": "MoO2F", "formula": "MoO2F", "face": "Mo(111)", "about": "Part of a network of reactions for the thermal atomic layer deposition of Mo on itself. The slab was cut from the crystal at rev-vdW-DF2's lattice (a = 3.149 Å), and is 9.7 Å thick, with its lowest 50% of atoms held. In rev-vdW-DF2 its surface energy is 8% above that of the lowest face that was tried, (110). In rev-vdW-DF2's tests of this slab with Cl, CO and an adatom, a finer k-mesh than the energies' moved an energy of adsorption by up to 0.03 eV (1.5%), a wider cell (where the site was the same) by 0.010 eV (0.6%), and more held layers by 0.06 eV (3.7%), where the percentages are of those energies' mean size.", "method": "Plane-wave PAW DFT. rev-vdW-DF2 made the structures and vibrations, from starts that learned potentials proposed, and r²SCAN+rVV10, optB88-vdW and RPBE are single points on those structures. optB88-vdW is close kin to rev-vdW-DF2, so their agreement shows little, and RPBE has no dispersion, so it binds large fragments too weakly. A star marks what is adsorbed. Each fragment is alone in its cell on a clean face, where a film that grows is crowded and rough. Energies are electronic, with no zero-point energy unless they say so. The slab is Mo84, with its lowest 42 atoms held, in a cell of 1.20 nm² by 25 Å, with a dipole correction. Its k-mesh is 2×2 shifted for structures and 3×3 shifted for energies, which are extrapolated from a Gaussian smearing of 0.2 eV. Each energy had a search for lower electronic states. rev-vdW-DF2's also tested for a magnet, and the other methods have spin only where it found one. Free molecules and solids were relaxed in rev-vdW-DF2 too, in cells and meshes of their own, and each method has one cutoff for them and the slab. Atoms count as bonded within 1.22 times the sum of their covalent radii plus 0.1 Å, and hollows of different stacking aren't told apart. Wavenumbers are with the slab held still, so by the reduced mass the stretch of a bond to one of its atoms is too low, by up to about half where that atom is much the lighter.", "search": "The learned potential PET-MAD relaxed 112 starts, which were made by docking it at random sites. It then tried 64 changes to the lowest. Another learned potential relaxed 144 more starts. DFT relaxed 3 of the proposed structures.", "known_errors": ["Against 9 binding energies of H, O and small molecules on Ru, Rh and Ir, derived from measurements, the mean absolute error was 0.33 eV (29% of the mean size) in rev-vdW-DF2, 0.49 (43%) in r²SCAN+rVV10, 0.33 (29%) in optB88-vdW and 0.29 (25%) in RPBE. In rev-vdW-DF2, all of them were too strong. RPBE's error is mostly that of NH₃ and two alkanes, which it binds too weakly or not at all. In rev-vdW-DF2, 7 differences between them of over 0.2 eV (0.61 on average) were 25% off, and 100% had the right sign. So rev-vdW-DF2 missed our pass mark (0.2 eV and 25%, with differences under 50% off and 85% right in sign). Trends between faces are barely tested. No measured case had a halogen, a precursor or a large ligand, or was on Mo or a compound.", "In all 26 whole reactions that were checked against tabulated enthalpies (of metal halides, carbonyls and RuO₄), all four methods put the way from the gaseous precursor to the film too far uphill, by a mean 1.6 to 1.9 eV a molecule (47% to 57% of the mean size). Their spread doesn't show this error, and how it's shared among the steps is unknown.", "A random 75 early fragments were searched again, about three times as hard and from another seed. In rev-vdW-DF2 that found a state over 0.1 eV lower (3% of a mean formation energy) in 6 of them, by at most 0.8 eV. The larger ones among them had had about 50 to 65 starts on PET-MAD, where later ones have 112."], "first_starts_that_became_something_else_on_PET-MAD": {"MoO2* + F*": 3}, "adsorption_energy_eV": {"reaction": "MoO2F(g) → MoO2F*", "unpaired_electrons_in_the_gas": 1, "rev-vdW-DF2": -6.67, "r²SCAN+rVV10": -7.24, "optB88-vdW": -6.58, "RPBE": -5.15, "range": "2.09 eV, 33% of their mean size (0.66 eV without RPBE)", "signs": "agree"}, "formation_energy_eV": {"reaction": "Mo(solid) + HF(g) + 2 H2O(g) → MoO2F* + 2.5 H2(g)", "rev-vdW-DF2": -4.81, "r²SCAN+rVV10": -5.2, "optB88-vdW": -5.05, "RPBE": -3.79, "range": "1.41 eV, 30% of their mean size (0.39 eV without RPBE)", "signs": "agree"}, "desorption": {"about": "Whole, by detailed balance with an ideal gas, assuming that every collision sticks with no barrier, on 15 sites a nm². It may react sooner. The adsorbate's atoms vibrate harmonically on a rigid slab, with imaginary modes and those under 50 cm⁻¹ raised to that, which understates the entropy of what is loosely bound.", "°C": [200, 300, 400], "rev-vdW-DF2_zero_point_change_on_adsorbing_eV": 0.03, "free_energy_of_adsorption_at_10_Pa_eV": {"rev-vdW-DF2": [-5.14, -4.83, -4.53], "r²SCAN+rVV10": [-5.71, -5.4, -5.1], "optB88-vdW": [-5.05, -4.74, -4.44], "RPBE": [-3.63, -3.32, -3.01]}, "log10_rate_constant_per_s": {"rev-vdW-DF2": [-50.9, -38.7, -30.1], "r²SCAN+rVV10": [-57.0, -43.7, -34.4], "optB88-vdW": [-50.0, -37.9, -29.5], "RPBE": [-34.8, -25.4, -18.8], "range": [22.2, 18.3, 15.6], "range_without_RPBE": [7.0, 5.8, 4.9]}}, "in_rev-vdW-DF2": {"bonded": "Mo to 7 Mo; F to 1 Mo; O to 2 Mo (×2)", "bonds_to_the_slab_Å": {"Mo1–Mo(s)": [2.48, 2.73, 2.82, 2.82, 2.96, 2.97, 3.19], "F2–Mo(s)": [2.03], "O3–Mo(s)": [2.03, 2.13], "O4–Mo(s)": [2.03, 2.12]}, "own_bonds_Å": {"Mo1–F2": 2.19, "Mo1–O3": 1.99, "Mo1–O4": 2.0}, "bader_charge_e": -1.9, "bader_charges_e": {"Mo1": 0.92, "F2": -0.68, "O3": -1.07, "O4": -1.07}, "work_function_eV": {"clean": 4.27, "with_it": 4.62}, "d_band_centre_of_the_bonded_atoms_when_clean_eV": -0.17, "largest_move_of_a_slab_atom_Å": 0.25, "wavenumbers_cm-1": "132 146 176 211 244 292 302 419 424 442 540 549", "poses_and_their_eV_above_it_on_the_structures_mesh": [["Mo to 7 Mo; F to 1 Mo; O to 2 Mo (×2)", 0.0], ["Mo to 7 Mo; F to 1 Mo; O to 1 Mo; O to 2 Mo", 0.14], ["Mo to 7 Mo; F to 1 Mo; O to 2 Mo; O to 1 Mo", 0.16]], "structure_Å": "Mo1 0.00 0.00 0.94; F2 -1.24 -1.43 2.05; O3 -1.57 1.19 1.25; O4 1.41 -1.38 1.25; Mo(s) 0.10 0.11 -1.53; Mo(s) 1.80 2.07 -0.68; Mo(s) -2.46 0.63 -0.59; Mo(s) 0.97 -2.34 -0.59; Mo(s) -0.70 2.59 0.07; Mo(s) 2.67 -0.30 0.07; Mo(s) -1.71 -1.97 0.15"}, "run_times": ["a search for a fragment's poses with the learned potential PET-MAD (88 atoms): 873 s on 16 vCPUs (Intel Xeon).", "relaxations with a learned potential, and not DFT (88 atoms): 22 s on one shared H100.", "rev-vdW-DF2 relaxation of a slab, 4 runs (84 to 88 atoms): 71 to 423 s each on 16 vCPUs (AMD EPYC, Intel Xeon).", "rev-vdW-DF2 single point on a slab, with a search for lower electronic states, 3 runs (84 to 88 atoms): 55 to 929 s each on 16 vCPUs (AMD EPYC, Intel Xeon).", "r²SCAN+rVV10 single point on a slab, with a search for lower electronic states, 2 runs (84 to 88 atoms): 183 to 215 s each on 16 vCPUs (AMD EPYC).", "optB88-vdW single point on a slab, with a search for lower electronic states, 2 runs (84 to 88 atoms): 81 to 96 s each on 16 vCPUs (AMD EPYC, Intel Xeon).", "RPBE single point on a slab, with a search for lower electronic states, 2 runs (84 to 88 atoms): 168 to 215 s each on 16 vCPUs (Intel Xeon).", "rev-vdW-DF2 force constants of an adsorbate by finite differences in the DFT code (88 atoms): 1,418 s on 16 vCPUs (Intel Xeon)."]}